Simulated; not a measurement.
{"material": "A monolayer of PbGeSSe (Ge and S above, Pb and Se below), of SnS's type", "series": ["Monolayers of SnS's type, with X and S above, Pb and Se below: the element X changes", "Monolayers of SnS's type, with Ge and S above, X and Se below: the element X changes", "Monolayers of SnS's type, with Ge and X above, Pb and Se below: the element X changes", "Monolayers of SnS's type, with Ge and S above, Pb and X below: the element X changes"], "method": "Plane-wave PAW DFT in VASP, with static nuclei and a dipole correction, for a free-standing layer. It's relaxed in r²SCAN+rVV10 at 600 eV and 10×10 k-points, and everything is relaxed again in each of r²SCAN, PBEsol and LDA. The polar form's lattice is relaxed. HSE06 gives single points on the r²SCAN+rVV10 structures, at 350 eV and 8×8 k-points. Levels are generalised Kohn–Sham ones, on the mesh and the lines of symmetry, or for HSE06 on its mesh and at the main method's edges and valleys. Spin–orbit coupling is left out unless it's named, and starts with spin were tried in r²SCAN+rVV10. The layer's type of structure is assumed, and it may never have been made in that form. The polar form is tested by shaking it and relaxing it again without symmetry, in one cell. A reversal is the same in every cell, on the polar form's lattice. Its path is a climbing-image elastic band without symmetry, by way of the lowest of several forms that lie midway between the polarities. Any other of those that lies under that band's top gets a band too, and the lowest top, to within 1%, is the barrier. It's tested for a lower way beside it, by its curvatures or, if it's a midway form, by a shake. HSE06's barrier is only the highest of its energies at the summits and wells of r²SCAN+rVV10's path, and not its own saddle's. Real layers switch by nuclei and moving walls, so the barrier gives no coercive field or Curie temperature. The FFT grids are set by hand, so that compared runs share them, and VASP warns wherever one is under its accurate size.", "definitions": "The layer has two puckered planes, in a rectangular cell of 4 atoms. Its polar shift is the metals' along x (armchair), against the chalcogens that they face across the layer. The polarisation is the dipole per area, from Berry phases on the straight way from no shift, and the effective charge is a metal's share of that dipole over the shift. The potential's step is the electrostatic potential in the vacuum above less that below, and so is positive where the dipole points up. An electron's vacuum level is that much higher below than above. The barrier is the top of the path over the polar form, with that form's lattice held. A free lattice could instead turn its polar axis by way of the form with the shift along the diagonal, which lies far lower.", "known_errors": ["Against measurements, r²SCAN+rVV10's mean absolute error, as a share of their mean, is 0.4% for lattice constants (16 values; 8% in changes between like cases, with 15 of 16 the right way; mark met); 21% for polar displacements in the types of NbOI₂ and CuInP₂S₆ (8 values, mostly too low; 33% in changes between like cases, with 5 of 5 the right way; mark missed); 5% for the metals' pairing in NbOI₂'s type (3 values, mostly too high; 16% in changes between like cases, with 3 of 3 the right way; mark met); and it's right on whether one cell is polar, antipolar or centred for 17 of 17 compounds (mark met). The marks are our own, and were set beforehand. Nearly all those measurements are of bulk crystals, and some at room temperature. They don't include the lattices of SnS, SnSe, GeS or GeSe, on which the methods differ far more.", "Polarisations and barriers weren't checked against measurements. In an early sample of these monolayers, r²SCAN+rVV10's barriers differ from the RPA's by 4.6% (4 cases, mostly above, and 8% at worst). A barrier depends steeply on the lattice. Repeats with other shakes and four times the search found no lower form, and moved the relaxed barriers by up to 0.2 meV a cell in SnS, GeSe and In₂Se₃, and 2.5 meV (0.9%) in CuInP₂S₆.", "In an early sample, Quantum ESPRESSO differs from VASP by 0.1% (2 cases, mostly below, and 0.8% at worst) in the polarisation, and 3.0% (2 cases, and 47% at worst) in the barrier. Each such percentage is the sum of the differences' sizes over the sum of the values'. A later case can differ by more than the sample's worst.", "Band edges and gaps weren't checked against measurements. These methods' gaps, HSE06's included, are usually under a free layer's quasiparticle gap.", "That coupling would move an edge on those atoms by tenths of an eV, and usually narrow the gap."], "verdict": {"r²SCAN+rVV10": "The polar form is a local minimum.", "r²SCAN": "The polar form is a local minimum.", "PBEsol": "The polar form is a local minimum.", "LDA": "The polar form is a local minimum.", "methods_agree_on_whether_it_has_a_stable_polar_form": "yes", "lower_forms": "Another form, listed below or met on the path of reversal, lies under it by at least 15 meV a cell in r²SCAN+rVV10."}, "form_relaxed_from_a_polar_start": {"r²SCAN+rVV10": {"lattice_A": [4.581, 3.937], "thickness_A": 2.8, "polar_shift_A": 0.486}, "r²SCAN": {"lattice_A": [4.664, 3.939], "thickness_A": 2.78, "polar_shift_A": 0.533}, "PBEsol": {"lattice_A": [4.424, 3.987], "thickness_A": 2.69, "polar_shift_A": 0.387}, "LDA": {"lattice_A": [4.358, 3.952], "thickness_A": 2.72, "polar_shift_A": 0.369}, "r²SCAN+rVV10_bonds_A": ["Pb: 1 S at 2.66, 2 Se at 2.86, 2 Se at 3.22", "Ge: 2 S at 2.52, 1 Se at 2.53, 2 S at 3.61"], "polarisation_pC_per_m": {"r²SCAN+rVV10": 353.0, "r²SCAN": 374.0, "PBEsol": 292.0, "LDA": 292.0, "HSE06": 350.0}, "effective_charge_e": {"r²SCAN+rVV10": 4.1, "r²SCAN": 4.0, "PBEsol": 4.1, "LDA": 4.3, "HSE06": 4.1}, "potential's_step_V": {"r²SCAN+rVV10": -1.2, "r²SCAN": -1.186, "PBEsol": -1.027, "LDA": -1.011, "HSE06": -1.199}, "gap_eV": {"r²SCAN+rVV10": 1.341, "r²SCAN": 1.409, "PBEsol": 0.98, "LDA": 0.953, "HSE06": 1.598}, "valence_and_conduction_edges_against_the_vacuum_above_eV": {"r²SCAN+rVV10": [-5.533, -4.192], "r²SCAN": [-5.604, -4.195], "PBEsol": [-5.179, -4.199], "LDA": [-5.284, -4.331], "HSE06": [-5.695, -4.097]}, "their_places": {"r²SCAN+rVV10": ["0.80 of the way from Γ to X", "Y"], "HSE06": ["0.80 of the way from Γ to X", "Y"]}}, "other_forms'_energies_on_that_lattice_meV_per_cell": {"with no polar shift": {"r²SCAN+rVV10": 460.0, "r²SCAN": 534.85, "PBEsol": 271.72, "LDA": 245.11, "HSE06": 455.0}, "with the shift turned along y": {"r²SCAN+rVV10": 338.79, "r²SCAN": 402.62, "PBEsol": 178.48, "LDA": 161.62}, "with the cell's two metals shifted opposite ways": {"r²SCAN+rVV10": "relaxes to the polar form", "r²SCAN": "relaxes to the polar form", "PBEsol": "relaxes to the polar form", "LDA": "relaxes to the polar form"}, "relaxed from a start with the two planes slid opposite ways, and the metals close together between the chalcogens": {"r²SCAN+rVV10": 202.63, "r²SCAN": 196.57, "PBEsol": 192.57, "LDA": 205.97}}, "other_forms'_energies_on_their_own_lattices_meV_per_cell": {"with no polar shift": {"r²SCAN+rVV10": 280.48, "r²SCAN": 306.25, "PBEsol": 180.86, "LDA": 165.33}, "with the shift along the diagonal": {"r²SCAN+rVV10": 57.87, "r²SCAN": 62.99, "PBEsol": 32.5, "LDA": 31.51}}, "reversal_with_the_lattice_held": {"barrier_meV_per_cell": {"r²SCAN+rVV10": 338.92, "r²SCAN": 402.53, "PBEsol": 178.5, "LDA": 161.67, "HSE06": 341.63}, "methods_agree_that_the_top_is_above_the_polar_form": "yes", "route": {"r²SCAN+rVV10": "Relaxed along its whole length. At its top the shift is turned along y.", "r²SCAN": "Relaxed along its whole length. At its top the shift is turned along y.", "PBEsol": "Relaxed along its whole length. At its top the shift is turned along y.", "LDA": "Relaxed along its whole length. At its top the shift is turned along y."}, "r²SCAN+rVV10_path": {"distance_over_all_atoms_A": [0.0, 0.17, 0.32, 0.48, 0.62, 0.77, 0.98, 1.2, 1.36, 1.54], "energy_meV_per_cell": [0.0, 32.5, 109.7, 209.1, 288.5, 338.9, 261.6, 117.0, 36.8, 0.0], "polar_shift_A": [0.49, 0.42, 0.32, 0.21, 0.12, -0.01, -0.17, -0.33, -0.42, -0.49], "bonds_at_the_top_A": ["Pb: 1 S at 2.62, 1 Se at 2.98, 1 Se at 3.00, 1 Se at 3.06, 1 Se at 3.08", "Ge: 1 Se at 2.48, 1 S at 2.66, 1 S at 2.67, 1 S at 3.44, 1 S at 3.45"], "largest_force_left_at_the_top_eV_per_A": 0.017}}, "other_forms_in_larger_cells": {"search": "The learned potential PET-MAD relaxed 96 shaken starts in cells of 1×1, 2×1, 1×2, 3×1 and 2×2, on the polar form's lattice. r²SCAN+rVV10 then roughly relaxed its lowest other forms, which can lead back to one that is listed above.", "r²SCAN+rVV10": [{"cell": "2×2", "energy_over_the_polar_form_meV_per_cell": -15.0, "space_group_within_0.1_A": "P2", "size_of_its_step_V": 1.2, "thickness_A": 2.65}, {"cell": "2×2", "energy_over_the_polar_form_meV_per_cell": -3.0, "space_group_within_0.1_A": "Cmm2", "size_of_its_step_V": 1.27, "thickness_A": 2.81}]}, "r²SCAN+rVV10_structure_relaxed_from_a_polar_start": {"cell_A": [[4.5813, 0.0, 0.0], [0.0, 3.9369, 0.0], [0.0, 0.0, 17.0]], "fractional_positions": {"Ge": "0.1286 0.0000 0.5824", "Pb": "0.5684 0.5000 0.4178", "S": "0.4681 0.5000 0.5719", "Se": "0.0167 0.0000 0.4365"}}, "run_times": ["r²SCAN+rVV10 relaxation in VASP, 11 runs (4 atoms): 215 to 1,207 s each on 16 vCPUs (AMD EPYC, Intel Xeon).", "r²SCAN+rVV10 single point and bands in VASP (4 atoms): 153 s on 32 vCPUs (AMD EPYC).", "r²SCAN+rVV10 relaxation in VASP (4 atoms): 608 s on 8 vCPUs (AMD EPYC).", "r²SCAN+rVV10 elastic band in VASP, 2 runs (4 atoms): 649 to 1,852 s each on 32 vCPUs (AMD EPYC).", "r²SCAN+rVV10 Berry phases in VASP (4 atoms): 692 s on 32 vCPUs (AMD EPYC).", "r²SCAN relaxation in VASP, 10 runs (4 atoms): 228 to 1,663 s each on 16 vCPUs (AMD EPYC).", "r²SCAN single point and bands in VASP (4 atoms): 170 s on 32 vCPUs (AMD EPYC).", "r²SCAN relaxation in VASP (4 atoms): 428 s on 8 vCPUs (AMD EPYC).", "r²SCAN elastic band in VASP (4 atoms): 2,286 s on 32 vCPUs (AMD EPYC).", "r²SCAN Berry phases in VASP (4 atoms): 584 s on 32 vCPUs (Intel Xeon).", "PBEsol relaxation in VASP, 9 runs (4 atoms): 140 to 581 s each on 8 vCPUs (AMD EPYC, Intel Xeon).", "PBEsol single point and bands in VASP (4 atoms): 105 s on 16 vCPUs (AMD EPYC).", "PBEsol single point and bands with spin–orbit coupling in VASP (4 atoms): 445 s on 32 vCPUs (AMD EPYC).", "PBEsol relaxation in VASP, 2 runs (4 atoms): 429 to 697 s each on 16 vCPUs (AMD EPYC).", "PBEsol elastic band in VASP (4 atoms): 1,274 s on 32 vCPUs (AMD EPYC).", "PBEsol Berry phases in VASP (4 atoms): 325 s on 16 vCPUs (AMD EPYC).", "LDA relaxation in VASP, 9 runs (4 atoms): 82 to 605 s each on 8 vCPUs (AMD EPYC, Intel Xeon).", "LDA single point and bands in VASP (4 atoms): 151 s on 16 vCPUs (Intel Xeon).", "LDA relaxation in VASP, 2 runs (4 atoms): 405 to 852 s each on 16 vCPUs (AMD EPYC, Intel Xeon).", "LDA elastic band in VASP (4 atoms): 1,545 s on 32 vCPUs (AMD EPYC).", "LDA Berry phases in VASP (4 atoms): 368 s on 16 vCPUs (AMD EPYC).", "HSE06 single point in VASP, 3 runs (4 atoms): 572 to 1,084 s each on 32 vCPUs (AMD EPYC).", "r²SCAN+rVV10 single points with spin in VASP, 2 runs (4 atoms): 586 to 679 s each on 16 vCPUs (AMD EPYC).", "HSE06 Berry phases in VASP (4 atoms): 1,164 s on 16 vCPUs (AMD EPYC).", "a search for other forms with the learned potential PET-MAD (16 atoms): 66 s on 16 vCPUs (Intel Xeon).", "r²SCAN+rVV10 relaxation in VASP, 2 runs (16 atoms): 675 to 1,433 s each on 32 vCPUs (AMD EPYC, Intel Xeon).", "r²SCAN+rVV10 single points in VASP (16 atoms): 306 s on 32 vCPUs (AMD EPYC)."]}